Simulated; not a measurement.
{"formula": "Ca6LaTe8", "space_group": "Fm-3m", "property": "orbital make-up of the electronic states", "method": {"name": "r²SCAN+rVV10, with Löwdin's projections of the states", "program": "our DFT code", "known_error": "In our tests on 61 crystals, our DFT code and VASP agreed within 0.05 eV on a centre and 1 point on a share nine times in ten, but another choice of orbitals often changes a share by 10 to 60% of itself, and typically moves a centre by 0.1 eV, or by 0.3 for an early metal's d and 0.7 for a metal's p."}, "notes": ["Our DFT code projects the states on free atoms' orbitals, made orthogonal by Löwdin's method, and our own script averages over energy, so counts and shares are approximate.", "A shell's centre is the mean energy of the middle 80% of its filled states, over all its element's atoms, and its marks are the means around their 10% and 90% points. Its count includes its share of the bonds, so a formally empty shell has one too.", "Energies are from the Fermi level, and states are counted down to −12 eV, or −17 for La 5d, Te 5s and Te 5p. A shell may have gaps between its marks, so its centre is a mean and needn't be a level. Weight in a distant band can pull a mark far out, and the centre too.", "Densities of states are of both spins, and are converged to about 5%, except beside narrow peaks and in dips. Those at the Fermi level are averaged over about 0.1 eV, so beside a steep edge they take in its tail.", "The rest of the states lies in shells that aren't named, such as most elements' outer s, or in no orbital, as between the atoms. Most metals' empty p shells aren't projected on, so their neighbours' counts and shares take in part of that weight.", "The empty d shell of Ca is projected on for the shares, and not for the counts.", "The d shells of Ca and La are wide enough to take in part of the neighbours' states, so their weight in the filled states and at the Fermi level can be too high.", "The f shell of La is empty in the free atom, so its count is mixed in from other states, and its weight in the filled states and at the Fermi level depends much on the projection.", "These states are calculated without spin–orbit coupling, which would split Te 5p."], "caution": "The crystal's structure or ground state is in some doubt; see the notes after the results.", "structure": {"cell": {"a": 12.673}, "sites": [["Ca", "24d", 0, 0.25, 0.25], ["La", "4a", 0, 0, 0], ["Te", "8c", 0.25, 0.25, 0.25], ["Te", "24e", 0.2534, 0, 0]], "relaxed_in": "r²SCAN+rVV10", "starting_structure": "a calculated one from the Alexandria database"}, "values": {"filled_shells": {"La 5d": {"electrons_per_atom": 2.0, "centre_eV": null, "lower_mark_eV": null, "upper_mark_eV": -0.7}, "La 4f": {"electrons_per_atom": 0.2, "centre_eV": -0.71, "lower_mark_eV": -3.3, "upper_mark_eV": -0.1}, "Te 5s": {"electrons_per_atom": 1.8, "centre_eV": -9.83, "lower_mark_eV": -10.2, "upper_mark_eV": -9.5}, "Te 5p": {"electrons_per_atom": 5.1, "centre_eV": -1.38, "lower_mark_eV": -2.5, "upper_mark_eV": -0.5}}, "states_at_the_fermi_level_per_eV_per_atom": 0.51, "mean_states_per_eV_per_atom_in_ranges_from_the_fermi_level": {"−1.5 to 0 eV": 1.24, "−0.3 to 0 eV": 0.58, "0 to 0.3 eV": 0.23, "0 to 1.5 eV": 0.046}, "shares_at_the_fermi_level_percent": {"Te 5p": 89, "Ca 3d": 5, "La 4f": 3, "La 5d": 1, "the rest": 2}, "states_at_the_fermi_level_per_eV_per_atom_of_its_element": {"Ca 3d": 0.067, "La 5d": 0.064, "La 4f": 0.21, "Te 5s": 0.004, "Te 5p": 0.84}}, "ground_state": {"method": "r²SCAN+rVV10", "program": "our DFT code", "energy_above_hull_meV_per_atom": 103, "magnetic_order": "none"}, "notes_on_the_results": {"notes": ["Part of La 5d lies far down, among the s bands, which pull its lower mark down to −8.5 eV, and can pull its centre too, which comes out at −2.05 eV, so neither is given as a value.", "Within 1.5 eV of the Fermi level the density of states, per eV and atom and averaged over about 0.1 eV, is highest (2.81) at −1.00 eV. It stays above half of that from −1.23 to −0.83 eV. Within 1.5 eV of the Fermi level it is lowest (0.000) at +1.15 eV.", "The remaining notes are on the crystal's structure and ground state.", "The ground state's Fermi level lies about 0.3 eV below a gap of about 1.8 eV, with 1 hole between them for every 15 atoms.", "Spin–orbit coupling takes the ground state's density of states at the Fermi level from 0.51 to 0.33 per eV per atom. So large a change may come from a sharp peak, and is then unreliable."]}, "run_times": {"this_property": ["Our DFT code, r²SCAN+rVV10 single point with density of states, 2 runs (15 atoms, 5×5×5 k-mesh, 9×9×9 k-mesh for the density of states): 24 to 29 s each on 16 vCPUs (Intel Xeon).", "Of these, the runs added for the analysis of the shells (methods run: r²SCAN+rVV10) used 7.7 vCPU-minutes.", "Of these, the runs added for the analysis of the Fermi level (methods run: r²SCAN+rVV10) used 6.4 vCPU-minutes.", "A calculation may also rest on runs that weren't added for it."]}}